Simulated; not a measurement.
{"formula": "Rb2LiZnF6", "space_group": "R-3m", "property": "orbital make-up of the electronic states", "method": {"name": "r²SCAN, with Löwdin's projections of the states", "program": "our DFT code", "known_error": "In our tests on 61 crystals, our DFT code and VASP agreed within 0.05 eV on a centre and 1 point on a share nine times in ten, but another choice of orbitals often changes a share by 10 to 60% of itself, and typically moves a centre by 0.1 eV, or by 0.3 for an early metal's d and 0.7 for a metal's p."}, "notes": ["Our DFT code projects the states on free atoms' orbitals, made orthogonal by Löwdin's method, and our own script averages over energy, so counts and shares are approximate.", "A shell's centre is the mean energy of the middle 80% of its filled states, over all its element's atoms, and its marks are the means around their 10% and 90% points. Its count includes its share of the bonds, so a formally empty shell has one too.", "What a shell has below the lowest energy that is counted, as in the 2s bands of N, O and F, is left out, so its count can be short.", "In our tests against measurement (in arXiv:1505.05245 and arXiv:2007.11150), r²SCAN put the d states of Zn and Cd 1.6 to 3.2 eV too high.", "Energies are from the Fermi level, and states are counted down to −12 eV, or −17 for Rb 4p and Zn 3d. A shell may have gaps between its marks, so its centre is a mean and needn't be a level. Weight in a distant band can pull a mark far out, and the centre too.", "Densities of states are of both spins, and are converged to about 5%, except beside narrow peaks and in dips. Those at the Fermi level are averaged over about 0.1 eV, so beside a steep edge they take in its tail.", "The empty d shell of Rb isn't projected on, though those of Ca, Sr and Ba are. So the other atoms' figures take in part of that weight, and can read up to about a fifth higher than they would beside one of those three.", "The rest of the states lies in shells that aren't named, such as most elements' outer s, or in no orbital, as between the atoms. Most metals' empty p shells aren't projected on, so their neighbours' counts and shares take in part of that weight.", "These states are calculated without spin–orbit coupling, which would split Rb 4p.", "The remaining notes are on the crystal's structure and ground state.", "Without a U, r²SCAN can turn an insulating oxide or halide with moments into a metal.", "r²SCAN can give a metal moments that are too large, or that the real one lacks, and can choose the wrong order."], "caution": "The crystal's structure or ground state is in some doubt; see the notes after the results.", "values": {"filled_shells": {"Rb 4p": {"electrons_per_atom": 6.0, "centre_eV": -7.02, "lower_mark_eV": -7.2, "upper_mark_eV": -6.5}, "Zn 3d": {"electrons_per_atom": 9.7, "centre_eV": -4.59, "lower_mark_eV": -5.6, "upper_mark_eV": -1.7}, "F 2p": {"electrons_per_atom": 5.7, "centre_eV": -1.74, "lower_mark_eV": -3.9, "upper_mark_eV": -0.8}}, "states_at_the_fermi_level_per_eV_per_atom": 0.74, "mean_states_per_eV_per_atom_in_ranges_from_the_fermi_level": {"−1.5 to 0 eV": 1.24, "−0.3 to 0 eV": 0.36, "0 to 0.3 eV": 0.31, "0 to 1.5 eV": 0.062}, "shares_at_the_fermi_level_percent": {"F 2p": 74, "Zn 3d": 24, "the rest": 1}, "states_at_the_fermi_level_per_eV_per_atom_of_its_element": {"Zn 3d": 1.8, "F 2p": 0.92}}, "structure": {"cell": {"a": 5.835, "c": 28.654}, "sites": [["Rb", "6c", 0, 0, 0.1256], ["Rb", "6c", 0, 0, 0.287], ["Li", "6c", 0, 0, 0.4047], ["Zn", "3a", 0, 0, 0], ["Zn", "3b", 0, 0, 0.5], ["F", "18h", 0.1499, 0.8501, 0.4589], ["F", "18h", 0.1607, 0.8393, 0.039]], "relaxed_in": "r²SCAN", "starting_structure": "a guess, made by putting other elements into another crystal's structure, and relaxing or resizing it with learned potentials"}, "ground_state": {"method": "r²SCAN", "program": "our DFT code", "energy_above_hull_meV_per_atom": 7, "magnetic_order": "ferromagnetic", "kind_of_order_is_decided_in_this_method": false}, "notes_on_the_results": {"notes": ["Within 1.5 eV of the Fermi level the density of states, per eV and atom and averaged over about 0.1 eV, is highest (2.57) at −1.15 eV. It stays above half of that from −1.83 to −0.78 eV, which reaches beyond those 1.5 eV. Within 1.5 eV of the Fermi level it is lowest (0.000) at the upper end of that range.", "The remaining notes are on the crystal's structure and ground state.", "The magnetic order is undecided, since the lowest states are too close to rank with confidence.", "The Zn ions lie on a symmetry axis and, by a rough count from the net moment, may have their d level partly filled. Uniform strains that split it led to no clearly lower state, but no run started from a Jahn–Teller distortion that alternates from ion to ion. So r²SCAN could have missed a gap that needs such a distortion, or an order of the orbitals or charges."]}, "run_times": {"this_property": ["Our DFT code, r²SCAN single point with density of states (20 atoms, 7×7×7 k-mesh, 13×13×13 k-mesh for the density of states, spin-polarised): 2.7 min on 16 vCPUs (Intel Xeon)."]}}